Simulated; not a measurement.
{"formula": "Ti2Pd8Zn", "space_group": "C2/m", "property": "relaxed structure and formation energy", "method": {"name": "r²SCAN", "program": "dft", "known_error": "On alloys and other crystals with few anions or none in our tests, it missed measured formation enthalpies by 0.05 eV per atom and volumes by 1.5% on average. Its competing phases and elements may have used any of our builds. Put on one zero, their energies agreed within 0.13 meV per atom in nine of ten, but about one magnetic run in fifty ended in another state."}, "notes": ["A learned potential took the relaxation's first steps, and DFT finished it. No distortion of lower symmetry was looked for, except any that an order of spins or orbitals brings, so the crystal may be unstable against one.", "The hull is built from a list of measured and predicted phases of these elements, in the same method. Most of those were relaxed by a learned potential and then loosely by DFT, which in a few left the potential's cell as it was.", "In our tests the cohesive energies of 22 transition metals missed by 0.4 eV per atom on average, and a compound carries its elements' errors in proportion.", "The states at the Fermi level are averaged over about 0.1 eV.", "A label such as Pd1 counts that element's sites, in the structure's order.", "The formation energy is relative to ω-Ti (lower in r²SCAN than its usual form), fcc Pd (ferromagnetic in r²SCAN, unlike the real metal; the moments lower that metal by about 10 meV per Pd atom) and hcp Zn.", "Our list of phases has no other structure of this formula, so none was compared."], "structure": {"cell": {"a": 13.862, "b": 3.951, "c": 6.228, "beta": 105.97}, "sites": [["Ti", "4i", 0.2816, 0, 0.3357], ["Pd", "4i", 0.0994, 0, 0.4605], ["Pd", "4i", 0.1769, 0, 0.9184], ["Pd", "4i", 0.3506, 0, 0.7922], ["Pd", "4i", 0.4581, 0, 0.2665], ["Zn", "2a", 0, 0, 0]], "relaxed_in": "r²SCAN", "before_relaxation": {"source": "a calculated one from the Alexandria database", "space_group": "C2/m", "cell": {"a": 13.995, "b": 3.975, "c": 6.293, "beta": 105.95}, "sites": [["Ti", "4i", 0.2813, 0, 0.3357], ["Pd", "4i", 0.0997, 0, 0.4615], ["Pd", "4i", 0.1772, 0, 0.9182], ["Pd", "4i", 0.3504, 0, 0.7917], ["Pd", "4i", 0.4581, 0, 0.267], ["Zn", "2a", 0, 0, 0]]}}, "values": {"formation_energy_eV_per_atom": -0.52, "energy_above_hull_meV_per_atom": 90, "cohesive_energy_eV_per_atom": 4.49, "band_gap_eV": 0.0, "states_at_fermi_level_per_eV_per_atom": 0.59, "unenhanced_sommerfeld_coefficient_mJ_per_K2_per_mol_of_atoms": 1.38, "density_g_per_cm3": 10.25, "volume_Å3_per_atom": 14.91, "magnetic_order": "none", "dimensions_of_bonding": 3, "is_polar": false, "nearest_neighbours_Å": {"Ti–Pd": 2.6, "Pd–Zn": 2.64}, "neighbours": {"Ti": "10 Pd at 2.60 to 2.84 Å and 2 Ti at 3.14 Å [cuboctahedron]", "Pd1": "3 Ti (2 at 2.66 and 1 at 2.84 Å), 8 Pd at 2.73 to 2.93 Å and 1 Zn at 2.82 Å [cuboctahedron]", "Pd2": "3 Ti (1 at 2.60 and 2 at 2.69 Å), 1 Zn at 2.64 Å and 8 Pd at 2.73 to 2.81 Å [cuboctahedron]", "Pd3": "3 Ti (2 at 2.66 and 1 at 2.74 Å), 7 Pd (3 at 2.73, 3 at 2.77 and 1 at 2.92 Å) and 2 Zn at 2.90 Å [cuboctahedron]", "Pd4": "1 Ti at 2.60 Å, 2 Zn at 2.74 Å and 9 Pd at 2.75 to 2.92 Å [cuboctahedron]", "Zn": "12 Pd at 2.64 to 2.90 Å [cuboctahedron]"}, "shortest_distances_of_other_pairs_Å": {"Ti–Zn": 3.89, "Zn–Zn": 3.95}, "lowest_mixture_of_other_formulas": [{"formula": "Ti3Pd12Zn", "space_group": "P4/mmm", "share_of_atoms": 0.727, "formation_energy_eV_per_atom": -0.6, "structure_is_from": "Alexandria"}, {"formula": "TiPd3", "space_group": "P6_3/mmc", "share_of_atoms": 0.182, "formation_energy_eV_per_atom": -0.658, "structure_is_from": "the Materials Project"}, {"formula": "PdZn", "space_group": "P4/mmm", "share_of_atoms": 0.091, "formation_energy_eV_per_atom": -0.596, "structure_is_from": "the Materials Project"}], "energy_above_that_mixture_meV_per_atom": 90}, "notes_on_the_results": {"notes": ["No lower state came from starting with parallel or opposed spins."]}, "run_times": {"relaxation_and_ground_state": ["The learned potential PET-MAD, first guess at the structure, which DFT may not use (11 atoms): 11 s on 4 vCPUs (AMD EPYC).", "r²SCAN single point, 4 runs (11 atoms): from 19 s (200 k-points, light settings) to 29 s (72 k-points, spin-polarised) on 4 vCPUs (Intel Xeon), summing to 99 s.", "r²SCAN single point, 9 runs: from 10 s (11 atoms, 200 k-points, spin-polarised, light settings) to 73 s (22 atoms, 120 k-points, spin-polarised, light settings) on 16 vCPUs (Intel Xeon), summing to 4.2 min.", "r²SCAN relaxation, 2 runs (11 atoms): 22 s (243 k-points, 6 steps) and 36 s (600 k-points, 4 steps) on 16 vCPUs (Intel Xeon).", "r²SCAN single point with band energies (11 atoms, 315 k-points, bands at 404 k-points): 29 s on 16 vCPUs (Intel Xeon).", "Together these used 97 vCPU-minutes."]}}